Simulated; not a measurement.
{"formula": "AlSb", "space_group": "F-43m", "property": "the electronic and static permittivities, Born charges and optical vibrations at Γ", "method": {"name": "the dielectric response, starting from the crystal as relaxed in PBEsol", "program": "our DFT code", "run_in": "PBEsol", "as_run": ["Our DFT code calculated the response to a field and the vibrations at Γ by perturbation theory in PBEsol, for the relaxed crystal. The k-mesh may be coarse for the vibrations. It wasn't refined further, since a small error in their forces would change the static permittivity by under 4%."], "by_quantity": ["birefringence: PBEsol, of the electrons alone, at long wavelengths; in size", "refractive index: PBEsol, of the electrons alone, at long wavelengths"], "in_general": "Perturbation theory gives the electronic permittivity and, except in most magnets, the Born charges. Where it can't take the ground state's functional, another stands in. Harmonic vibrations give the ions' part. Against measurements, r²SCAN's electronic permittivity was typically 5% off (HSE06's 2%), at worst 31% high or 66% low, and the top frequency 3%. Across 120 crystals, r²SCAN's static permittivity was typically 4% off below 20, and 21% above. Our DFT code gives the electrons' response and force constants. A repeat uses VASP. Our own scripts take slopes where runs give only forces or Berry phases, impose symmetry and sum rules, find the modes, and apply Gonze and Lee's formulas.", "caveats": ["In our tests r²SCAN's ε∞ was 7% above measurement in GaAs, but 29% in Cu₂O, whose band edge has d states."]}, "caution": "Some of these results are doubtful; see the notes after them.", "values": {"electronic_permittivity": 11.85, "static_permittivity": 13.2, "refractive_index": 3.443, "birefringence": 0, "lowest_optical_vibration_at_Γ_in_cm⁻¹": 311, "highest_vibration_at_Γ_without_the_longitudinal_shift_in_cm⁻¹": 311, "highest_vibration_at_Γ_with_the_longitudinal_shift_in_cm⁻¹": 328}, "structure": {"cell": {"a": 6.158}, "sites": [["Al", "4a", 0, 0, 0], ["Sb", "4c", 0.25, 0.25, 0.25]], "relaxed_in": "PBEsol", "starting_structure": "a measured one from the Crystallography Open Database"}, "notes_on_the_results": {"notes": ["Our DFT code calculated the response to a field and the vibrations at Γ by perturbation theory in PBEsol, for the relaxed crystal. The k-mesh may be coarse for the vibrations. It wasn't refined further, since a small error in their forces would change the static permittivity by under 4%.", "Electronic permittivity ε∞, with the ions held: 11.85. Well below the gap and above the vibrations, the mean gives a refractive index of 3.443. In PBEsol, whose gaps are usually too narrow, the least direct gap is only 1.47 eV, so the index and the figures that follow from it may be too large. In our tests r²SCAN's ε∞ was 7% above measurement in GaAs, but 29% in Cu₂O, whose band edge has d states.", "Born charges in e, as means over directions: Al +1.85, Sb −1.85.", "Static permittivity, with the ions free and the cell held: 13.2. The ions' part comes from the vibration at 311 cm⁻¹, whose kinetic energy is 82% Al and 18% Sb.", "Optical vibrations at Γ, without the longitudinal shift, in cm⁻¹: 311* (×3). Those marked * are infrared-active. With the field that a long polar wave brings, the highest frequency in any direction is 328 cm⁻¹."], "on_the_method": {"caveats": ["In PBEsol, whose gaps are usually too narrow, the least direct gap is only 1.47 eV, so the index and the figures that follow from it may be too large."]}}, "run_times": {"this_calculation": ["Our DFT code, PBEsol DFPT Γ-point phonons, permittivity and Born charges with their ground state (2 atoms, 7×7×7 k-mesh, 10×10×10 non-uniform k-mesh for the field's response in a reduced basis): 10 s on 4 vCPUs (Intel Xeon)."]}}